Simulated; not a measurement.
{"formula": "RbCd4As3", "space_group": "R-3m", "property": "Bader charges", "method": {"name": "r²SCAN+rVV10, with Bader's analysis of the density", "program": "our DFT code", "known_error": "In our tests on over 100 crystals, our DFT code's and VASP's mean charges of an element differed by 0.01 e in the median, and by about 0.3 e at most, in perchlorates, where our DFT code's match a calculation with all the electrons."}, "notes": ["Sites are numbered by element in the order of the structure's list, and are given only where an element's atoms differ by 0.05 e or more.", "A Bader charge is not an oxidation state: in a salt it's usually smaller, and in an alloy it also counts how the atoms share the space.", "Our own script averages the atoms' charges, and gives any maximum of the density on a bond between two like atoms of a non-metal or metalloid to those atoms.", "Electrons between the atoms, as in an electride, count as an atom's unless the density has a maximum there.", "The remaining notes are on the crystal's structure and ground state.", "A real form can lie above another if it is made at high pressure or temperature. DFT can also misrank two forms, as r²SCAN puts rutile above anatase, and hcp Co above bcc."], "caution": "The crystal's structure or ground state is in some doubt; see the notes after the results.", "structure": {"cell": {"a": 4.483, "c": 36.836}, "sites": [["Rb", "3a", 0, 0, 0], ["Cd", "6c", 0, 0, 0.1976], ["Cd", "6c", 0, 0, 0.4134], ["As", "3b", 0, 0, 0.5], ["As", "6c", 0, 0, 0.2695]], "relaxed_in": "r²SCAN+rVV10", "starting_structure": "a measured one from the Crystallography Open Database"}, "values": {"mean_charges_e": {"Rb": 0.76, "Cd": 0.51, "As": -0.94}, "charges_of_unlike_sites_e": {"Cd1": 0.54, "Cd2": 0.48, "As1": -0.98, "As2": -0.92}, "mean_basin_volumes_Å3": {"Rb": 28.2, "Cd": 22.8, "As": 31.5}}, "ground_state": {"method": "r²SCAN+rVV10", "program": "our DFT code", "energy_above_hull_meV_per_atom": 6, "magnetic_order": "none"}, "notes_on_the_results": {"notes": ["The remaining notes are on the crystal's structure and ground state.", "The crystal lies 6 meV per atom above another structure of this formula, one from our own calculations in space group Cmcm.", "The ground state's bands, in r²SCAN+rVV10, touch or overlap only slightly, and that functional can close a real gap."]}, "run_times": {"this_property": ["Our DFT code, r²SCAN+rVV10 single point with Bader charges (8 atoms, 432 k-points): 24 s on 4 vCPUs (AMD EPYC)."]}}